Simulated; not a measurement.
{"formula": "TbB4", "space_group": "P4/mbm", "property": "the elastic constants, and the bulk, shear and Young's moduli", "method": {"name": "small strains, starting from the crystal as relaxed in r²SCAN", "program": "VASP 6.6.1", "run_in": "r²SCAN", "as_run": ["VASP strained the relaxed crystal, in r²SCAN."], "in_general": "The cell is strained slightly along each independent direction, its atoms are relaxed, and the elastic constants are read from the stresses, in the ground state's own method and magnetic order. The moduli are Hill's means for a dense polycrystal at 0 K. They say how a perfect crystal gives at first, and nothing of when it yields or breaks. Our DFT code, VASP or ABINIT gives the forces and stresses, and our own scripts fit the constants to them. Outside our DFT code they also relax the atoms, and they correct VASP's stress for its cutoff.", "caveats": ["Our PAW files hold the 4f electrons of Tb in the core, as those of a trivalent ion, so its 4f moments and levels are left out unless a method treats that shell by name."]}, "notes": ["VASP strained the relaxed crystal, in r²SCAN."], "values": {"bulk_modulus_in_GPa": 186, "shear_modulus_in_GPa": 153, "Young's_modulus_in_GPa": 360}, "structure": {"cell": {"a": 7.109, "c": 4.025}, "sites": [["Tb", "4g", 0.182, 0.682, 0], ["B", "4e", 0, 0, 0.2032], ["B", "4h", 0.4127, 0.9127, 0.5], ["B", "8j", 0.0386, 0.1757, 0.5]], "relaxed_in": "r²SCAN", "starting_structure": "a measured one from the Crystallography Open Database"}, "notes_on_the_results": {"notes": ["Elastic constants in GPa (atoms relaxed under strains of about 2%, x along a and y in the plane of a and b): C₁₁ = 465, C₁₂ = 76.1, C₁₃ = 34.6, C₃₃ = 457, C₄₄ = 117, C₆₆ = 141.", "A polycrystal, by Hill's mean: bulk modulus 186 GPa, shear modulus 153 GPa, Young's modulus 360 GPa, Poisson's ratio 0.18."]}, "run_times": {"this_calculation": ["The learned potential PET-OMat, finite-difference Hessian to precondition DFT's relaxation, 4 runs (20 atoms): 10 to 13 s each on 4 vCPUs (AMD EPYC), summing to 49 s.", "VASP, r²SCAN relaxation in a fixed cell for the elastic constants, 4 runs (20 atoms, 896 k-points, 3 steps): 7.5 to 12 min each on 32 vCPUs, summing to 38 min.", "Together these used 20 vCPU-hours."]}}